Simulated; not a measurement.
{"formula": "Ca3PdAg2", "space_group": "Cmmm", "property": "Bader charges", "method": {"name": "r²SCAN, with Bader's analysis of the density", "program": "our DFT code", "known_error": "In our tests on over 100 crystals, our DFT code's and VASP's mean charges of an element differed by 0.01 e in the median, and by about 0.3 e at most, in perchlorates, where our DFT code's match a calculation with all the electrons."}, "notes": ["Sites are numbered by element in the order of the structure's list, and are given only where an element's atoms differ by 0.05 e or more.", "A Bader charge is not an oxidation state: in a salt it's usually smaller, and in an alloy it also counts how the atoms share the space.", "Our own script averages the atoms' charges, and gives any maximum of the density on a bond between two like atoms of a non-metal or metalloid to those atoms.", "Electrons between the atoms, as in an electride, count as an atom's unless the density has a maximum there."], "values": {"mean_charges_e": {"Ca": 1.34, "Pd": -1.57, "Ag": -1.22}, "charges_of_unlike_sites_e": {"Ag1": -1.19, "Ag2": -1.25, "Ag3": -1.22}, "mean_basin_volumes_Å3": {"Ca": 14.6, "Pd": 33.2, "Ag": 33.0}}, "structure": {"cell": {"a": 5.109, "b": 15.321, "c": 7.304}, "sites": [["Ca", "4k", 0, 0, 0.2431], ["Ca", "8n", 0, 0.3298, 0.2385], ["Pd", "4i", 0, 0.1636, 0], ["Ag", "2b", 0.5, 0, 0], ["Ag", "2c", 0.5, 0, 0.5], ["Ag", "4j", 0, 0.1658, 0.5]], "relaxed_in": "r²SCAN", "starting_structure": "a calculated one from the Alexandria database"}, "ground_state": {"method": "r²SCAN", "program": "our DFT code", "energy_above_hull_meV_per_atom": 28, "magnetic_order": "none"}, "run_times": {"this_property": ["Our DFT code, r²SCAN single point with Bader charges (12 atoms, 320 k-points): 20 s on 16 vCPUs (Intel Xeon)."]}}